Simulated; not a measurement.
{"formula": "FeNbTe4", "space_group": "Pmn2_1", "property": "relaxed structure and formation energy", "method": {"name": "r²SCAN+rVV10", "program": "dft", "known_error": "On layered crystals in our tests, it missed measured formation enthalpies by 0.08 eV per atom and volumes by 1.9% on average. Its competing phases and elements may have used any of our builds. Put on one zero, their energies agreed within 0.13 meV per atom in nine of ten, but about one magnetic run in fifty ended in another state."}, "notes": ["A learned potential took the relaxation's first steps, and DFT finished it. No distortion of lower symmetry was looked for, except any that an order of spins or orbitals brings, so the crystal may be unstable against one.", "The values with spin–orbit coupling rest on a further run, with no atom moved and the spins started along c. All the others leave it out.", "The hull is built from a list of measured and predicted phases of these elements, in the same method. Most of those were relaxed by a learned potential and then loosely by DFT, which in a few left the potential's cell as it was.", "In our tests the cohesive energies of 22 transition metals missed by 0.4 eV per atom on average, and a compound carries its elements' errors in proportion.", "The states at the Fermi level are averaged over about 0.1 eV.", "A label such as Fe1 counts that element's sites, in the structure's order.", "The formation energy is relative to ferromagnetic bcc Fe, bcc Nb and trigonal Te.", "Our list of phases has no other structure of this formula, so none was compared.", "r²SCAN+rVV10 can give a metal moments that are too large, or that the real one lacks, and can choose the wrong order."], "caution": "Some of these results are doubtful; see the notes after them.", "values": {"formation_energy_eV_per_atom": -0.302, "energy_above_hull_meV_per_atom": 29, "cohesive_energy_eV_per_atom": 3.92, "band_gap_eV": 0.0, "states_at_fermi_level_per_eV_per_atom": 0.31, "unenhanced_sommerfeld_coefficient_mJ_per_K2_per_mol_of_atoms": 0.73, "density_g_per_cm3": 7.13, "volume_Å3_per_atom": 25.57, "magnetic_order": "ferrimagnetic", "kind_of_order_is_decided_in_this_method": false, "net_moment_μB_per_formula_unit": 1.08, "formation_energy_with_spin_orbit_eV_per_atom": -0.3, "band_gap_with_spin_orbit_eV": 0.0, "states_at_fermi_level_with_spin_orbit_per_eV_per_atom": 0.3, "dimensions_of_bonding": 2, "is_polar": true, "nearest_neighbours_Å": {"Fe–Te": 2.61, "Nb–Te": 2.67}, "neighbours": {"Fe1 and Fe2": "6 Te at 2.61 to 2.69 Å and 2 Nb at 2.98 to 3.00 Å [FeTe₆ octahedron, angles 77 to 114°]", "Nb1 and Nb2": "6 Te at 2.67 to 2.93 Å and 2 Fe at 2.98 to 3.00 Å [NbTe₆ octahedron, angles 76 to 110°; 1 more Te at 3.85 to 3.91 Å]", "Te1 and Te7": "3 Fe at 2.63 to 2.69 Å", "Te2 and Te4": "1 Fe at 2.61 to 2.64 Å and 2 Nb at 2.75 Å", "Te3 and Te5": "3 Nb at 2.84 to 2.93 Å", "Te6 and Te8": "2 Fe at 2.64 to 2.65 Å and 1 Nb at 2.67 to 2.68 Å"}, "shortest_distances_of_other_pairs_Å": {"Fe–Fe": 3.67, "Nb–Nb": 3.67}, "lowest_mixture_of_other_formulas": [{"formula": "NbTe4", "space_group": "P4/ncc", "share_of_atoms": 0.417, "formation_energy_eV_per_atom": -0.385, "structure_is_from": "the Materials Project"}, {"formula": "FeTe", "space_group": "Cmme", "share_of_atoms": 0.333, "formation_energy_eV_per_atom": -0.103, "structure_is_from": "the Materials Project"}, {"formula": "NbTe2", "space_group": "C2/m", "share_of_atoms": 0.25, "formation_energy_eV_per_atom": -0.547, "structure_is_from": "the Materials Project"}], "energy_above_that_mixture_meV_per_atom": 29}, "structure": {"cell": {"a": 3.668, "b": 12.595, "c": 13.286}, "sites": [["Fe", "2a", 0, 0.0369, 0], ["Fe", "2a", 0, 0.2597, 0.4866], ["Nb", "2a", 0, 0.554, 1.0012], ["Nb", "2a", 0, 0.7749, 0.4917], ["Te", "2a", 0, 0.0687, 0.3964], ["Te", "2a", 0, 0.1675, 0.8472], ["Te", "2a", 0, 0.3495, 0.1071], ["Te", "2a", 0, 0.3874, 0.6446], ["Te", "2a", 0, 0.5709, 0.389], ["Te", "2a", 0, 0.6944, 0.8505], ["Te", "2a", 0, 0.8461, 0.0876], ["Te", "2a", 0, 0.9204, 0.6386]], "relaxed_in": "r²SCAN+rVV10", "before_relaxation": {"source": "a guess, made by putting other elements into another crystal's structure, and relaxing or resizing it with learned potentials", "space_group": "Pmn2_1", "cell": {"a": 3.625, "b": 12.695, "c": 13.807}, "sites": [["Fe", "2a", 0, 0.0378, 0], ["Fe", "2a", 0, 0.2533, 0.4904], ["Nb", "2a", 0, 0.5526, 0.998], ["Nb", "2a", 0, 0.7683, 0.4924], ["Te", "2a", 0, 0.0668, 0.4036], ["Te", "2a", 0, 0.1664, 0.8542], ["Te", "2a", 0, 0.3531, 0.1076], ["Te", "2a", 0, 0.3822, 0.6359], ["Te", "2a", 0, 0.5687, 0.3843], ["Te", "2a", 0, 0.6999, 0.86], ["Te", "2a", 0, 0.8509, 0.0863], ["Te", "2a", 0, 0.9154, 0.6307]]}}, "notes_on_the_results": {"notes": ["Through its 6 Te, each Fe shares edges with 4 Fe and 2 Nb. Through its 6 Te, each Nb shares edges with 2 Fe and 4 Nb.", "The strongest bonds, judged by their lengths, form layers, and the shortest contact between those is Te–Te at 3.76 Å.", "The magnetic order is undecided, since the lowest states are too close to rank with confidence."]}, "run_times": {"relaxation_and_ground_state": ["The learned potential PET-OMat, first guess at the structure, which DFT may not use (24 atoms): 14 s on 4 vCPUs (AMD EPYC).", "r²SCAN+rVV10 single point, 24 runs: from 23 s (24 atoms, 108 k-points, light settings) to 5.6 min (96 atoms, 24 k-points, spin-polarised, light settings) on 16 vCPUs (AMD EPYC), summing to 33 min.", "r²SCAN+rVV10 relaxation, 8 runs (spin-polarised): from 2.3 min (24 atoms, 144 k-points, 4 steps) to 7.6 min (48 atoms, 72 k-points, 6 steps) on 16 vCPUs (AMD EPYC), summing to 34 min.", "r²SCAN+rVV10 single point, 2 runs (24 atoms, spin-polarised, light settings): 2.0 min (90 k-points) and 2.5 min (108 k-points) on 16 vCPUs (AMD EPYC).", "r²SCAN+rVV10 single point with band energies (24 atoms, 144 k-points, bands at 94 k-points, spin-polarised): 2.3 min on 16 vCPUs (AMD EPYC).", "r²SCAN+rVV10 single point with density of states (24 atoms, 32 k-points, 256-point k-mesh for the density of states, spin-polarised): 78 s on 16 vCPUs (AMD EPYC).", "r²SCAN+rVV10+SOC single point with density of states (24 atoms, 32 k-points, 256-point k-mesh for the density of states): 3.4 min on 16 vCPUs (AMD EPYC).", "Together these used 21 vCPU-hours."]}}